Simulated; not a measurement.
{"film": "organosilicate glass (SiCOH) with CH₂ as a quarter of its bridges", "guest": "Re", "method": "Plane-wave PAW DFT in our DFT code, at Γ, in fixed periodic cells with one added atom of the guest. Many starts were proposed by a learned potential, and r²SCAN found every structure here, with a cutoff of 330 eV, coarse grids and a held total spin. Energies are single points at those structures, with a free spin and the program's search for lower electronic states, in r²SCAN, r²SCAN+rVV10 and PBEsol at 570 eV, and in HSE06 and DD-PBE0 at 510 eV. (The cutoffs are smooth, and the program's warnings quote their upper ends, 10% higher.) Another method may prefer another site, spin or path than r²SCAN's. DD-PBE0 is PBE0 with 1/ε∞ of exact exchange, here 0.44. A full shell with a wide gap was tested for a magnetic state only in r²SCAN. There is no spin–orbit coupling, and no thermal or zero-point term. A cell's highest filled and lowest empty Kohn–Sham levels are given where they lie at the guest, shifted for its images, which can put them outside the gap.", "cells": "The film is modelled by 5 periodic cells, with no surface, which were chosen from 12 for a low energy and a wide gap. Each was built from chosen groups, with no dangling bond, by Wooten, Winer and Weaire's bond switching on our own rough springs, at a chosen 1.75 g/cm³, so its chemistry is assumed, and a deposited film has more defects. The learned potential PET-MAD-S 1.6 then relaxed each, with or without a brief anneal, and kept whichever of 50 or more local disturbances lowered it, and r²SCAN+rVV10 relaxed it to zero stress. This record uses 3 of them.", "check_against_measurements": "We found no measured energy of solution or charge level to check these against. Ten ions' bonds in silica, two silicate glasses and As₂Se₃ were a mean of 3.7% from those in X-ray absorption, and mostly too long, which missed our mark of 3%. The measured ions have compensating charges nearby, which these lack, and six are in a glass of another composition.", "known_errors": "Cells scatter by a median 0.14 eV, and in 10 trials another seed's first search moved the stablest energy by a mean of 0.15 eV (each about 6% of a typical one), and at worst by 0.65 eV. In cells four times as large, 9 energies at charge +1 moved by a mean of 0.02 eV (about 1%), 16 at +2 by 0.10 eV (2%), and 10 at higher charges by 0.25 eV (5%), and at worst by 0.53 eV. About a tenth of charged sites have a potential that is centred away from the guest, and can be further off. VASP's r²SCAN, at the same structures, differed from 21 energies of solution by a mean of 0.04 eV (1.5%). A search twice as hard found a site over 0.1 eV lower for 16 of 81 charges, and ended that much higher for 3. Real films have rarer and deeper sites, and other defects, than a few small cells do, and their density may differ.", "film_alone": {"atoms_in_a_cell": {"Si": 32, "C": 16, "O": 48, "H": 32}, "density_g_per_cm3": 1.85, "r²SCAN_permittivity_at_Γ_as_a_median_of_three_cells": {"static": 3.51, "optical": 2.25}, "gap_at_Γ_eV": {"r²SCAN": 5.6, "r²SCAN+rVV10": 5.43, "PBEsol": 5.04, "HSE06": 6.34, "DD-PBE0": 8.67}}, "definitions": "An energy of solution is that of moving one atom from its own crystal (hcp Re, relaxed in each semilocal method on a dense mesh), or from the vacuum, to the lowest site found in a cell. Any electrons go to or from the middle of that method's gap. A real contact sets another Fermi level, and each eV higher adds the charge × 1 eV, so a negative energy needn't mean that the metal dissolves. A charge is the whole cell's, and needn't be the guest's oxidation state. Its images are corrected by Kumagai and Oba's scheme. Charges from 0 to +3 were tried. A learned potential relaxed over 100 starts in a cell, in its voids and its bonds, and at each charge r²SCAN relaxed the lowest few and some others. The guest replaces no atom, so a slow reaction with the film could end lower. A charge has values only if r²SCAN leaves no loose electron, hole or spin in the film in at least half of the cells, though the film's own bonds may take up or give a pair of electrons. A level under 0 or over the gap lies in a band. Two of the film's atoms count as bonded up to 0.33 Å over their covalent radii's sum, unless both are Si, Ge, B or P and they share two or more N, O or C neighbours. A bond is listed as broken or made only if their distance also changes by over 0.5 Å, and a metal's contacts with metals, Si or Ge aren't listed.", "stablest_charge_at_mid-gap": {"r²SCAN": "0", "r²SCAN+rVV10": "0", "PBEsol": "0", "HSE06": "0", "DD-PBE0": "0"}, "its_mean_energy_of_solution_eV": {"from_its_crystal": {"r²SCAN": 4.77, "r²SCAN+rVV10": 4.87, "PBEsol": 5.12}, "from_the_free_atom": {"r²SCAN": -2.73, "r²SCAN+rVV10": -3.09, "PBEsol": -3.67, "HSE06": -1.84, "DD-PBE0": -1.13}}, "references'_moments_μB": {"the_free_atom": 5.0}, "mean_charge_levels_over_the_valence_edge_eV": {"r²SCAN": {"+3/+2": -0.83, "+2/+1": 0.05, "+1/0": 1.85}, "r²SCAN+rVV10": {"+3/+2": -0.83, "+2/+1": 0.11, "+1/0": 1.85}, "PBEsol": {"+3/+2": -0.91, "+2/+1": -0.45, "+1/0": 1.87}, "HSE06": {"+3/+2": -0.12, "+2/+1": 0.72, "+1/0": 2.49}, "DD-PBE0": {"+3/+2": 1.19, "+2/+1": 2.45, "+1/0": 3.75}}, "methods_agree_on": {"the_stablest_charge": true, "the_sign_from_its_crystal": true, "the_sign_from_the_free_atom": true}, "by_charge": {"0": {"mean_from_its_crystal_eV": {"r²SCAN": 4.77, "r²SCAN+rVV10": 4.87, "PBEsol": 5.12}, "mean_from_the_free_atom_eV": {"r²SCAN": -2.73, "r²SCAN+rVV10": -3.09, "PBEsol": -3.67, "HSE06": -1.84, "DD-PBE0": -1.13}, "r²SCAN_lowest_sites": {"cell 1": {"from_its_crystal_eV": 4.99, "film's_bonds_changed": {"broken": {"C–H": 3}}, "neighbours_Å": "H 1.62, H 1.63, H 1.64, C 1.85, C 2.12", "guest's_Bader_charge_e": 1.4, "cell's_moment_μB": 1.0, "guest's_Hirshfeld_moment_μB": 0.85, "highest_filled_level": {"over_the_film's_valence_edge_eV": 1.22, "share_on_the_guest": 0.52}, "lowest_empty_level": {"over_the_film's_valence_edge_eV": 3.27, "share_on_the_guest": 0.58}, "atoms_within_3.6_Å_of_the_guest_xyz": "H 0.08 -1.57 0.41; H -1.20 0.93 0.60; H -1.37 -0.76 0.47; C -0.24 0.17 -1.83; C 1.96 0.06 0.82; H 2.25 1.09 0.51; Si -0.02 1.90 -2.48; O 0.38 2.87 -1.23; Si -0.19 -1.11 -3.17; Si 3.24 -0.99 -0.01; H -2.67 1.80 1.13; Si 2.26 0.19 2.68"}, "cell 2": {"from_its_crystal_eV": 4.54, "film's_bonds_changed": {"broken": {"C–H": 3}}, "neighbours_Å": "H 1.62, H 1.64, H 1.64, C 1.86, C 2.16, O 2.55", "guest's_Bader_charge_e": 1.43, "cell's_moment_μB": 1.0, "guest's_Hirshfeld_moment_μB": 0.83, "highest_filled_level": {"over_the_film's_valence_edge_eV": 1.24, "share_on_the_guest": 0.5}, "lowest_empty_level": {"over_the_film's_valence_edge_eV": 3.24, "share_on_the_guest": 0.57}, "atoms_within_3.6_Å_of_the_guest_xyz": "H 1.04 0.09 -1.24; H -0.63 0.29 -1.49; H -1.58 -0.38 -0.23; C -0.20 1.67 0.77; C 1.64 -1.12 0.84; O 0.04 -2.38 -0.92; H 2.60 -0.59 0.80; Si 1.59 -2.55 -0.33; O -0.45 -1.27 2.73; Si -1.14 1.77 2.37; Si 1.16 -1.49 2.59; Si 0.58 3.17 -0.07; H -2.06 -1.03 -2.29; H 0.67 2.24 -2.32; H 2.22 2.06 -1.52; O -2.24 0.58 2.56; C 1.40 2.76 -1.69"}, "cell 3": {"from_its_crystal_eV": 4.78, "film's_bonds_changed": {"broken": {"C–H": 3}}, "neighbours_Å": "H 1.64, H 1.65, H 1.66, C 1.82, C 2.08", "guest's_Bader_charge_e": 1.36, "cell's_moment_μB": 1.0, "guest's_Hirshfeld_moment_μB": 0.76, "highest_filled_level": {"over_the_film's_valence_edge_eV": 1.78, "share_on_the_guest": 0.42}, "lowest_empty_level": {"over_the_film's_valence_edge_eV": 3.42, "share_on_the_guest": 0.52}, "atoms_within_3.6_Å_of_the_guest_xyz": "H 0.32 -1.41 -0.77; H 1.58 -0.48 -0.04; H 1.12 1.09 0.53; C -0.85 -0.36 1.57; C -1.30 0.43 -1.57; H -0.60 0.61 -2.41; H 1.33 2.31 -0.97; Si -2.03 1.05 1.95; C -2.10 2.38 0.64; H -1.16 2.94 0.75; Si -2.22 2.05 -1.21; Si -0.51 -1.65 2.85; H -0.98 -2.69 -1.74; Si -2.43 -0.89 -2.22; H 0.64 -3.14 1.32; H 1.73 -2.17 2.28"}}}, "+1": {"mean_from_its_crystal_eV": {"r²SCAN": 5.72, "r²SCAN+rVV10": 5.73, "PBEsol": 5.76}, "mean_from_the_free_atom_eV": {"r²SCAN": -1.78, "r²SCAN+rVV10": -2.23, "PBEsol": -3.03, "HSE06": -1.17, "DD-PBE0": -0.55}, "r²SCAN_lowest_sites": {"cell 1": {"from_its_crystal_eV": 5.59, "charge_correction_in_that_eV": 0.44, "film's_bonds_changed": {"broken": {"Si–C": 2, "C–H": 1}}, "neighbours_Å": "H 1.63, C 1.71, O 2.20, O 2.21, Si 2.49", "guest's_Bader_charge_e": 0.62, "cell's_moment_μB": 0, "lowest_empty_level": {"over_the_film's_valence_edge_eV": 2.82, "share_on_the_guest": 0.39}, "atoms_within_3.6_Å_of_the_guest_xyz": "H -1.53 0.56 -0.12; C 0.19 0.25 -1.68; O 1.99 0.01 0.94; O 0.19 1.67 1.42; Si 0.76 -2.25 -0.73; Si -2.14 -1.27 -0.21; H 0.33 0.44 -2.73; Si 1.84 1.61 1.44; O 2.40 -1.98 -0.69; H 0.19 3.09 -1.09; Si 3.22 -0.76 -0.02; O -2.05 -2.60 0.73; Si -0.75 3.09 1.19; O 0.29 -2.53 -2.28; O -3.40 -0.42 0.45; O 2.37 2.53 0.25; H -2.08 1.95 -2.19; C -2.49 -1.67 -1.98"}, "cell 2": {"from_its_crystal_eV": 5.86, "charge_correction_in_that_eV": 0.41, "film's_bonds_changed": {"broken": {"Si–C": 1, "C–H": 2}}, "neighbours_Å": "H 1.62, H 1.63, C 1.72, O 2.31, O 2.42, O 2.53", "guest's_Bader_charge_e": 0.77, "cell's_moment_μB": 0, "lowest_empty_level": {"over_the_film's_valence_edge_eV": 3.14, "share_on_the_guest": 0.34}, "atoms_within_3.6_Å_of_the_guest_xyz": "H 0.44 1.55 -0.16; H -0.96 -0.59 -1.17; C -1.41 0.83 0.53; O 1.44 -0.70 1.67; Si -0.13 0.79 -2.26; O 0.74 -2.31 0.00; O 2.48 0.33 -0.42; Si 0.75 -2.24 1.66; Si 2.92 -0.37 0.97; H -1.02 -1.06 2.76; O 1.37 1.43 -2.54; C -0.88 -2.10 2.45; O -1.16 1.99 -2.49; O -0.35 -0.37 -3.38; Si 2.78 1.16 -1.82; Si -2.44 2.35 0.95"}, "cell 3": {"from_its_crystal_eV": 5.72, "charge_correction_in_that_eV": 0.42, "film's_bonds_changed": {"broken": {"C–H": 3}}, "neighbours_Å": "H 1.62, H 1.64, H 1.64, C 1.80, C 1.97", "guest's_Bader_charge_e": 1.44, "cell's_moment_μB": 0, "lowest_empty_level": {"over_the_film's_valence_edge_eV": 1.76, "share_on_the_guest": 0.39}, "atoms_within_3.6_Å_of_the_guest_xyz": "H -0.36 -1.58 0.07; H 1.52 0.55 0.23; H 1.21 -1.05 -0.34; C -0.51 0.20 1.72; C -0.99 0.95 -1.41; H -0.23 1.08 -2.21; H -0.55 -2.15 -1.79; Si -2.15 -0.41 -2.15; Si -1.71 1.64 2.11; H 1.14 -2.54 1.54; Si -0.10 -1.10 3.06; H 1.53 2.81 -0.66; O -3.16 -0.71 -0.91; Si -1.92 2.61 -1.05; C -1.23 -1.93 -2.62; C -1.77 2.93 0.79"}}}, "+2": {"mean_from_its_crystal_eV": {"r²SCAN": 8.47, "r²SCAN+rVV10": 8.33, "PBEsol": 8.73}, "mean_from_the_free_atom_eV": {"r²SCAN": 0.96, "r²SCAN+rVV10": 0.37, "PBEsol": -0.06, "HSE06": 1.28, "DD-PBE0": 1.34}, "r²SCAN_lowest_sites": {"cell 1": {"from_its_crystal_eV": 8.35, "charge_correction_in_that_eV": 1.71, "film's_bonds_changed": {"broken": {"C–H": 1}}, "neighbours_Å": "H 1.61, O 2.09, C 2.10, O 2.12, O 2.42", "guest's_Bader_charge_e": 1.64, "cell's_moment_μB": 3.0, "guest's_Hirshfeld_moment_μB": 2.51, "lowest_empty_level": {"over_the_film's_valence_edge_eV": 0.54, "share_on_the_guest": 0.7}, "atoms_within_3.6_Å_of_the_guest_xyz": "H 0.61 -1.10 1.01; O -0.24 -1.42 -1.52; C -1.74 -1.06 0.48; O 0.12 1.54 1.46; O 2.38 0.31 -0.25; H -1.67 -1.51 1.48; Si -1.49 -2.45 -0.76; O 1.49 1.26 -2.44; Si -1.08 1.27 2.69; Si -3.10 0.20 0.73; O -1.46 2.67 -1.16; Si 2.66 0.27 -1.91; O -0.59 -0.15 3.25; O -2.48 1.20 1.89; Si 3.21 -0.52 0.95; Si 0.78 -1.73 -2.81; O 0.92 3.28 -0.27; Si 1.09 2.99 1.30; O 2.24 -1.25 -2.33; O 2.74 -2.03 0.79"}, "cell 2": {"from_its_crystal_eV": 8.92, "charge_correction_in_that_eV": 1.63, "film's_bonds_changed": {"broken": {"C–H": 2}}, "neighbours_Å": "H 1.60, H 1.64, C 1.78, O 2.15, O 2.22, O 2.67", "guest's_Bader_charge_e": 1.57, "cell's_moment_μB": 1.0, "guest's_Hirshfeld_moment_μB": 0.9, "lowest_empty_level": {"over_the_film's_valence_edge_eV": -0.33, "share_on_the_guest": 0.62}, "atoms_within_3.6_Å_of_the_guest_xyz": "H -0.10 0.26 1.57; H -1.47 0.05 -0.73; C -0.18 1.76 0.22; O -0.77 -1.83 0.83; O 1.83 -1.09 0.62; O 0.87 0.87 -2.37; Si 0.75 2.21 -1.44; H 0.42 -1.85 -2.09; C 0.84 -2.59 -1.39; Si -0.53 -3.14 -0.24; Si -1.12 -1.64 2.52; Si 2.45 -1.94 -0.72; Si 2.05 -1.16 2.32; O -2.17 -0.40 2.47; C 0.49 -1.14 3.30; Si -1.01 3.17 1.27"}, "cell 3": {"from_its_crystal_eV": 8.13, "charge_correction_in_that_eV": 1.69, "film's_bonds_changed": {"broken": {"C–H": 1}}, "neighbours_Å": "H 1.63, C 2.04, O 2.08, O 2.08, O 2.23, O 2.57", "guest's_Bader_charge_e": 1.76, "cell's_moment_μB": 3.0, "guest's_Hirshfeld_moment_μB": 2.46, "lowest_empty_level": {"over_the_film's_valence_edge_eV": 0.45, "share_on_the_guest": 0.68}, "atoms_within_3.6_Å_of_the_guest_xyz": "H -1.43 0.66 -0.40; C 1.00 1.78 -0.10; O 0.45 0.14 -2.03; O -0.79 -0.41 1.88; O -0.69 -2.12 0.11; H 2.01 1.47 0.22; O 2.04 -1.16 1.05; Si 1.05 1.75 -1.94; Si -1.48 -1.95 1.56; O 1.37 0.71 2.70; Si -0.14 0.42 3.25; Si 0.05 -3.25 -0.93; Si 0.70 -1.09 -3.20; Si 2.63 -0.23 2.32"}}}, "+3": {"mean_from_its_crystal_eV": {"r²SCAN": 12.1, "r²SCAN+rVV10": 11.88, "PBEsol": 12.15}, "mean_from_the_free_atom_eV": {"r²SCAN": 4.59, "r²SCAN+rVV10": 3.92, "PBEsol": 3.37, "HSE06": 4.58, "DD-PBE0": 4.49}, "r²SCAN_lowest_sites": {"cell 1": {"from_its_crystal_eV": 11.95, "charge_correction_in_that_eV": 3.73, "film's_bonds_changed": {"broken": {"Si–C": 1}}, "neighbours_Å": "O 2.08, C 2.09, O 2.16, O 2.32", "guest's_Bader_charge_e": 1.64, "cell's_moment_μB": 4.0, "guest's_Hirshfeld_moment_μB": 3.43, "lowest_empty_level": {"over_the_film's_valence_edge_eV": -0.24, "share_on_the_guest": 0.78}, "atoms_within_3.6_Å_of_the_guest_xyz": "O 1.41 1.38 0.68; C -0.83 1.56 -1.12; O -1.09 -0.95 -1.60; O -0.02 -1.96 1.25; H -1.82 1.66 -0.64; Si -0.79 0.44 -2.58; H -0.27 2.49 -1.10; O 0.41 -2.91 -1.15; O 0.59 0.80 3.00; O 0.69 0.13 -3.09; O -2.52 -1.47 1.37; Si 1.19 2.08 2.24; Si 0.64 -3.29 0.40; Si -1.34 -2.06 2.33; O 2.28 1.78 -1.82; Si 2.55 2.26 -0.31; Si -0.84 -2.56 -2.12; O -2.79 1.07 1.81"}, "cell 2": {"from_its_crystal_eV": 12.44, "charge_correction_in_that_eV": 3.52, "film's_bonds_changed": {"broken": {"Si–C": 1, "C–H": 2}, "made": {"Si–O": 1}}, "neighbours_Å": "H 1.63, H 1.63, C 1.71, O 2.11, O 2.21, O 2.23", "guest's_Bader_charge_e": 1.57, "cell's_moment_μB": 0, "lowest_empty_level": {"over_the_film's_valence_edge_eV": 0.31, "share_on_the_guest": 0.54}, "atoms_within_3.6_Å_of_the_guest_xyz": "H -1.57 0.19 -0.38; H -1.21 -1.07 0.25; C 0.16 -0.66 -1.57; O -0.03 2.06 -0.42; O 1.60 1.05 1.10; O 1.08 -1.29 1.47; Si 2.46 -0.34 1.44; Si 1.37 2.59 0.44; H -1.41 -2.32 1.59; O 3.22 -0.65 0.06; O 1.76 -2.75 -0.91; Si -0.93 2.89 -1.66; O -1.39 1.74 -2.70"}, "cell 3": {"from_its_crystal_eV": 11.9, "charge_correction_in_that_eV": 3.75, "film's_bonds_changed": "none", "neighbours_Å": "H 1.94, O 2.05, O 2.09, O 2.11, O 2.16, O 2.31", "guest's_Bader_charge_e": 1.79, "cell's_moment_μB": 2.0, "guest's_Hirshfeld_moment_μB": 1.59, "highest_filled_level": {"over_the_film's_valence_edge_eV": -2.16, "share_on_the_guest": 0.68}, "lowest_empty_level": {"over_the_film's_valence_edge_eV": -0.82, "share_on_the_guest": 0.65}, "atoms_within_3.6_Å_of_the_guest_xyz": "H -1.14 1.34 0.81; O -0.40 0.64 -1.91; O 1.06 -0.51 1.72; O 1.09 -1.58 -0.89; O -1.23 -1.76 -0.19; O 1.30 1.81 -0.61; C -1.32 0.89 1.87; Si -0.22 -0.31 2.83; Si 0.03 -2.82 -0.51; Si 1.14 1.38 -2.25; Si 2.73 -1.21 -1.25; H -1.20 1.86 2.37; O 3.21 -0.58 0.18; Si -1.99 0.87 -2.52; Si 2.79 -0.71 1.73; O -2.79 1.54 -1.28; O -3.41 -0.64 0.60; O -0.95 -1.71 2.92; C 2.45 0.09 -2.53"}}}}, "doubts": ["Some of these results are doubtful; see the notes after them."], "notes_on_the_results": {"doubts": ["No lower charge than the stablest was tried.", "At charge +2, the cells' sites rank quite differently in DD-PBE0 than in r²SCAN, so the mean there is probably too high, and its levels unsure.", "At charge +3, the cells' sites rank quite differently in PBEsol and DD-PBE0 than in r²SCAN, so the mean there is probably too high, and its levels unsure."]}, "run_times": ["the guest's starting places, by geometry alone, 3 runs: 10 to 14 s each on 4 vCPUs (AMD EPYC 9755).", "relaxations with a learned potential, and not DFT, 24 runs (129 atoms): 3 to 25 s each on one shared H100.", "relaxations at each charge, in r²SCAN at the searches' cutoff, in our DFT code, 3 runs (129 atoms): 260 to 325 s each on one H100.", "single points in r²SCAN, then r²SCAN+rVV10, then PBEsol, with the search for lower states, in our DFT code, 15 runs (128 to 129 atoms): 62 to 374 s each on 8 vCPUs (AMD EPYC, AMD EPYC 9755).", "single points in HSE06, then DD-PBE0, with the search for lower states, in our DFT code, 3 runs (128 atoms): 14 to 16 s each on one H200.", "relaxations at each charge, in r²SCAN at the searches' cutoff, in our DFT code, 2 runs (129 atoms): 451 to 699 s each on 4 vCPUs (AMD EPYC 9755).", "single points in HSE06, then DD-PBE0, with the search for lower states, in our DFT code, 12 runs (129 atoms): 25 to 54 s each on one H100.", "relaxations of the film with the guest taken out, in r²SCAN at the searches' cutoff, in our DFT code, 3 runs (128 atoms): 619 to 770 s each on 4 vCPUs (AMD EPYC 9755).", "single points in r²SCAN, with the search for lower states, in our DFT code, 2 runs (128 atoms): 57 to 90 s each on 8 vCPUs (AMD EPYC 9755).", "the free atom in r²SCAN, in our DFT code (1 atoms): 25 s on 8 vCPUs (AMD EPYC).", "the free atom in r²SCAN+rVV10, in our DFT code (1 atoms): 38 s on 8 vCPUs (AMD EPYC).", "the free atom in PBEsol, in our DFT code (1 atoms): 18 s on 8 vCPUs (AMD EPYC).", "the free atom in HSE06, in our DFT code (1 atoms): 29 s on 8 vCPUs (AMD EPYC).", "the free atom in DD-PBE0, in our DFT code (1 atoms): 51 s on 8 vCPUs (AMD EPYC 9755).", "the guest's own crystal, relaxed in r²SCAN, in our DFT code (2 atoms): 18 s on 8 vCPUs (AMD EPYC).", "the guest's own crystal, relaxed in r²SCAN+rVV10, in our DFT code (2 atoms): 19 s on 8 vCPUs (AMD EPYC).", "the guest's own crystal, relaxed in PBEsol, in our DFT code (2 atoms): 13 s on 8 vCPUs (AMD EPYC)."]}